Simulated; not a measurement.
{"formula": "RbCu2VS4", "space_group": "Ama2", "property": "point defect", "of": {"defect": "Mn on Cu's site", "site": ["Cu", "4b", 0.25, 0.396, 0.2464]}, "method": {"name": "r²SCAN supercell at one k-point, searched from several starting structures in PBEsol, corrected for its size, and set against HSE06's band edges", "program": "VASP 6.6.1, with our DFT code for the band edges and the permittivity, and pydefect 0.10.1 for the correction", "known_error": "Twenty-nine levels of Ti to Cu, nearly all in tetrahedral semiconductors, were 0.2 eV from measured ones on average, but both in gaps of over 3.5 eV were 0.8 too high; formation energies were 0.5 eV off for Schottky and Frenkel pairs, nearly all in halides, and a like calculation of neutral oxygen vacancies was 0.8 eV off."}, "notes": ["Where Mn has a partly filled d or f shell, its levels are less sure, since r²SCAN misplaces such a shell.", "Only the nearest neighbours are listed, so longer bonds may be left out.", "The remaining notes are on the crystal's structure and ground state.", "r²SCAN puts Cu's and Ag's filled d levels too high, so such a compound's gap is typically 0.6 to 1.1 eV too narrow, and can close."], "caution": "Some of these results are doubtful; see the notes after them.", "structure": {"cell": {"a": 7.404, "b": 18.397, "c": 5.391}, "sites": [["Rb", "4b", 0.25, 0.1826, 0], ["Cu", "4a", 0, 0, 0.2629], ["Cu", "4b", 0.25, 0.396, 0.2464], ["V", "4b", 0.25, 0.3934, 0.7468], ["S", "4b", 0.25, 0.2991, 0.5096], ["S", "4b", 0.25, 0.4927, 0.5137], ["S", "8c", 0.0095, 0.3942, 0.9814]], "relaxed_in": "r²SCAN", "starting_structure": "a measured one from the Crystallography Open Database"}, "values": {"host_band_gap_eV": 2.15, "stable_charges": [1, 0, -1], "transition_levels": [{"charges": "+1/0", "above_valence_band_eV": 0.75, "below_conduction_band_eV": 1.39}, {"charges": "0/-1", "above_valence_band_eV": 1.41, "below_conduction_band_eV": 0.74}], "formation_energy_with_fermi_level_at_valence_band_top_eV": {"+1": -0.1, "0": 0.66, "-1": 2.06}, "formation_energy_with_fermi_level_in_mid_gap_eV": 0.66, "growth_for_these_energies": {"favours_the_defect": "most", "chemical_potentials_from_elements_at_0_K_eV": {"Mn": -1.47, "Cu": -0.31}, "in_equilibrium_with": ["solid Rb₂CuVS₄ from the Materials Project", "solid MnS from the Materials Project", "solid V₃S₄ from the Materials Project", "solid Rb₂Mn₃S₄ from the Materials Project"]}, "unpaired_electrons": {"+1": 5, "0": 4, "-1": 3}, "capture_of_a_carrier": {"charge_before": 1, "captures": "electron", "zero_phonon_line_eV": 1.39, "relaxation_energy_eV": 0.17, "mean_phonon_energy_meV": null, "huang_rhys_factor": null, "classical_barrier_to_nonradiative_capture_eV": null, "emission_peak_if_radiative_eV": 1.22, "emission_width_at_300_K_eV": 0.22}}, "ground_state": {"method": "r²SCAN", "program": "our DFT code", "energy_above_hull_meV_per_atom": 0, "magnetic_order": "none"}, "notes_on_the_results": {"notes": ["Charges from +4 to −2 were calculated, in a supercell of 64 atoms whose images lie 12.1 Å apart. There, at one mean-value k-point, away from Γ, VASP relaxed 40 defect structures with PBEsol, and then, with r²SCAN, the best at each charge that the defect held. A relaxation stops, often at its first step in the second functional, once it is predicted to gain under 4 meV more in the first or 8 meV in the second, and that gain is counted. One that runs out of steps may have up to 50 meV left. The size correction (after Kumagai and Oba) uses a static permittivity of 7.5 to 8.7 by axis. Of two sites it is on the one that is lowest at a charge of +4, by 0.30 eV in PBEsol. Its other charges were started only there, and on another site its levels may differ.", "Aligned by the mean electrostatic potential, HSE06's valence-band top lies 0.53 eV below r²SCAN's, and its conduction-band bottom 0.34 eV above r²SCAN's, whose gap is 1.28 eV with the supercell's settings. Unless it is said below, a deep level stays put while those edges move, so its depth changes by that edge's shift.", "At a charge of +1, with five unpaired electrons and 90% of the atoms' spin on one Mn, it has 4 S at 2.35 Å and 2 V at 2.82 Å, where Cu had 4 S at 2.28 Å and 2 V at 2.70 Å. At a charge of 0, with four unpaired electrons and 86% of the atoms' spin on one Mn, it has 4 S at 2.34 Å and 2 V at 2.76 Å, where Cu had 4 S at 2.28 Å and 2 V at 2.70 Å. At a charge of −1, with three unpaired electrons and 70% of the atoms' spin on one Mn, it has 4 S at 2.33 Å and 2 V at 2.75 Å, where Cu had 4 S at 2.28 Å and 2 V at 2.70 Å.", "At a charge of +1 the defect can capture an electron from the conduction-band bottom, which frees 1.39 eV. The atoms then move, by 2.1 amu^½ Å in mass-weighted distance, and give 0.17 eV to phonons, so the emission peaks at 1.22 eV. Of that relaxation, 0.10 eV is the correction for the cell's size, mostly for the ions' polarisation beyond it. The motion and its forces are only those within the cell. They relax too little within the cell for the phonons' energy to be told from noise, but by a classical estimate the band is 0.22 eV wide at half its height at 300 K. As it came, that energy is 34 meV, for a Huang–Rhys factor of 5.1, which is only for information. The two states' parabolas cross 2.1 eV up, which is the classical barrier to capture without light. Any error in HSE06's gap passes into these energies. This isn't the light of a transition within Mn's own d or f shells, which wasn't calculated. With so little relaxation the barrier can't be told from noise either. In our tests in GaN, this method's emission peaks were 0.15 to 0.9 eV too low.", "Elemental Mn is taken as antiferromagnetic, body-centred cubic δ-Mn. That came out below α-Mn, the real form at room temperature, in the collinear magnetic orders that we calculated. With the Fermi level less than 0.10 eV above the valence-band top, or less than 0.08 eV below the conduction-band bottom, its energy is below zero, so it would form until it had pushed the Fermi level back."]}, "run_times": {"this_property": ["Our DFT code, r²SCAN single point (16 atoms, 36 k-points): 36 s on 4 vCPUs (Intel Xeon Platinum 8259CL).", "Our DFT code, HSE06 single point with band energies (16 atoms, 48 k-points, bands at 1 k-point): 4.1 min on 16 vCPUs (AMD EPYC).", "Our DFT code, r²SCAN single point with band energies (16 atoms, 48 k-points, bands at 4 k-points): 18 s on 4 vCPUs (AMD EPYC).", "Our DFT code, r²SCAN DFPT Γ-point phonons, permittivity and Born charges with their ground state (16 atoms, 72 k-points, further k-points of its own for the field's response): 4.0 min on 4 vCPUs (AMD EPYC 9R45).", "pydefect, finite-size charge corrections, 41 runs: 2 to 4 s each on 4 vCPUs, summing to 97 s.", "Its runs, timed or not, include those on the perfect crystal, and any on an element, but not those behind its hull of competing phases."]}}